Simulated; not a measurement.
{"step": "Ge–H + H in a bond of the channel → bare Ge + H₂, in a cell of charge +1", "site": "a dangling bond on Ge, backed by two Si and one Ge", "place": "0.9 Å into the Si₀.₂₅Ge₀.₇₅ from interface 1, relaxed Si₀.₂₅Ge₀.₇₅(001) under SiO₂", "stack": "SiO₂ on relaxed Si₀.₂₅Ge₀.₇₅(001)", "series": ["H that takes the H off one passivated site (at H106, a dangling bond on Ge, backed by two Si and one Ge) in a stack of SiO₂ on relaxed Si₀.₂₅Ge₀.₇₅(001), by that H", "the step X–H + H in a bond of the channel → bare X + H₂, in a cell of charge +1 (X is the site's own atom), at the dangling bonds in a stack of SiO₂ on relaxed Si₀.₂₅Ge₀.₇₅(001)", "X–H + H in a bond of the channel → bare X + H₂, in a cell of charge +1 (X is the site's own atom), at the dangling bond that H106 leaves in a stack of SiO₂ on relaxed Si₀.₇₅Ge₀.₂₅(001), and in stacks of the same bonding, by the channel's share of Ge"], "model": "The clean cell has 212 atoms and is 11.2 × 11.2 Å in the plane. It repeats 18 Å of Si₀.₂₅Ge₀.₇₅ and 12 Å of amorphous SiO₂, with no vacuum. In the plane the Si₀.₂₅Ge₀.₇₅ has r²SCAN's lattice constant (a = 5.611 Å). The alloy is ordered, but its atoms that bond to the film's anions are all Si, and those that bear H are Ge. Its band edges are those of a 16-atom cell of another order, which in r²SCAN lay within 0.06 eV (about 10% of the gap) of the mean of six random 64-atom ones. The film is one small, fully bonded network of about 2.2 g/cm³, which stands in for the glass. The channel's atoms with one, two and three bonds to O number 5, 2 and 1 at interface 1, and 4, 3 and 2 at interface 2. The cell has the bonds of a model of SiO₂ on relaxed Si₀.₅Ge₀.₅(001). That is one of 48 networks that were annealed by switching bonds under a model of springs, with four H atoms on chosen sorts of site. The learned potential PET-MAD relaxed the lowest, and r²SCAN chose among eight for a low energy, a clean gap, a small field in the channel and a usual density. The cell was aged until 47 anneals and pushes with PET-MAD proposed nothing that r²SCAN put 0.01 eV lower. r²SCAN then relaxed its atoms and its period. A real interface has many local structures, and this is only one. The alloy's order has two planes of pure Ge and two of half Ge in turn, which a trend with depth will follow.", "method": "Plane-wave PAW DFT in our DFT code, with waves that fade out about a cutoff of 510 eV and end at 561, the one k-point (¼, ¼, ¼) and 0.01 eV of Gaussian smearing. A model of springs sketched routes for this step, with its possible partners and the sides from which they meet. A learned potential followed those, and proposed 4 routes. The meta-GGA r²SCAN took a single point at each one's top, and relaxed the ends of each, with all atoms free in a fixed lattice. It ran a climbing-image nudged elastic band of five inner images on 2 of them, and the one with about the lowest top is given, with a preference for the named bonds and for low ends. The screened hybrid HSE06 then relaxed that route's ends and band again. The values in the double range-separated hybrid HISS are single points on HSE06's structures. A charge's periodic images are removed by this study's own solution of Komsa and Pasquarello's model for layered dielectrics. A band edge is the bulk's in the same functional, lined up by the potential in its layer. Every functional's start, top and end were solved with a search for lower electronic states. This is one step at one site of one model, and another mechanism can be lower. The energies have no vibrations, tunnelling or temperature.", "known_errors": "Against 10 measured activation energies of H₂'s reaction with dangling bonds and of the H's loss, with zero-point terms, HSE06 was 0.35 eV off on average (16% of their size). That missed our marks, but beat predicting no change between like cases. The others' mean misses were: HISS 0.36 eV (17%), r²SCAN 0.39 eV (18%). At the Si and Ge of a channel, its barriers counted from H₂ in the gas were on average 0.33 eV too low (21%), and its energies to free an H atom 0.48 eV too high (18%). Some of the measured barriers count from H₂ dissolved in the oxide, which could move that first error by 0.1 eV (6%) either way. Those are all in Si, SiGe, SiC or SiO₂, and no other material's, passivant's or step's energy was checked. This stack's HSE06 barrier for electrons from Si₀.₂₅Ge₀.₇₅ into amorphous SiO₂, as a mean over its interfaces, is 0.81 eV (26%) under one laboratory's measurement. In 162 cases drawn at random, a wider search from another seed found a top over 0.1 eV lower in r²SCAN for 11, by up to 1.05 eV (65% of its barrier). In 124 cases, VASP's r²SCAN barrier on the same structures differed by 0.01 eV on average (0.9%). A site alone was relaxed once from the clean stack's structure, with no search for lower forms. ", "conventions": "The reaction energy is the end's less the start's. Each is this route's own local minimum, with the reactants or the products side by side, and their lowest form can lie well under it. Atoms keep their numbers in the clean stack, but for added ones and the site's own H, which follow those, and z runs across the layers. Each near atom is given in one periodic image, so a bond may cross the cell's edge. An IAO charge is an atom's charge in our DFT code's intrinsic atomic orbitals. This thin cell's gap is wider than the bulk's, so it can hold a carrier on atoms that it would leave in a thick layer.", "bonds_in_HSE06": {"broken": ["Si90–H214", "Si97–H214", "Ge102–H213"], "formed": ["Si90–Si97", "H213–H214"]}, "barrier_eV": {"HSE06": 1.11, "HISS": 1.39, "r²SCAN": 0.94}, "reverse_barrier_eV": {"HSE06": 0.44, "HISS": 0.63, "r²SCAN": 0.25}, "reaction_energy_eV": {"HSE06": 0.67, "HISS": 0.76, "r²SCAN": 0.69}, "eV over the neutral dangling bond alone, H₂ in the gas and a hole at the valence edge of Si₀.₂₅Ge₀.₇₅": {"start": {"HSE06": -0.29, "HISS": -0.51, "r²SCAN": -0.12}, "top": {"HSE06": 0.82, "HISS": 0.88, "r²SCAN": 0.82}, "end": {"HSE06": 0.38, "HISS": 0.25, "r²SCAN": 0.57}}, "agreement_of_the_functionals": {"spread_of_the_barrier": "0.45 eV, or 41% of HSE06's barrier", "all_give_the_reaction_energy_one_sign": true}, "paths": {"HSE06": {"distance_along_it_angstrom": [0.0, 0.81, 1.81, 2.69, 3.46, 3.98, 4.99], "uncorrected_energy_eV": [0.0, 0.23, 1.12, 0.81, 0.68, 0.66, 0.65], "lengths_angstrom": {"Si90–Si97": [3.18, 2.92, 2.52, 2.45, 2.43, 2.43, 2.43], "Si90–H214": [1.63, 1.61, 1.87, 2.58, 3.15, 3.48, 3.9], "Si97–H214": [1.7, 1.8, 2.31, 2.59, 2.92, 3.04, 3.48], "Ge102–H213": [1.54, 1.54, 1.76, 2.17, 2.22, 2.2, 2.18], "H213–H214": [2.93, 2.22, 1.06, 0.77, 0.77, 0.77, 0.77]}}, "r²SCAN": {"distance_along_it_angstrom": [0.0, 0.98, 1.86, 2.8, 3.83, 4.25, 5.11], "uncorrected_energy_eV": [0.0, 0.38, 0.98, 0.79, 0.69, 0.7, 0.68], "lengths_angstrom": {"Si90–Si97": [3.21, 2.83, 2.49, 2.45, 2.44, 2.44, 2.44], "Si90–H214": [1.64, 1.59, 1.84, 2.62, 3.41, 3.43, 3.88], "Si97–H214": [1.7, 1.93, 2.4, 2.48, 2.93, 2.98, 3.38], "Ge102–H213": [1.54, 1.54, 1.74, 2.12, 2.32, 2.34, 2.32], "H213–H214": [2.96, 2.09, 1.06, 0.78, 0.76, 0.76, 0.76]}}}, "hydrogen's_vibrations_in_r²SCAN": {"moving_atoms_with_all_others_held": ["H213", "H214"], "harmonic_modes_per_cm": {"start": [581, 612, 631, 800, 1575, 2050], "top": ["775i", 497, 640, 860, 925, 1265], "end": [144, 223, 247, 347, 436, 4150]}, "zero_point_energy_to_add_eV": {"barrier": {"H": -0.128, "D": -0.09}, "reverse_barrier": {"H": -0.084, "D": -0.06}, "reaction_energy": {"H": -0.044, "D": -0.031}}}, "rates": {"about": "Estimates as (kT/h) exp(−barrier/kT), with any zero-point term above, and with no entropy or tunnelling. They are for atoms that already lie as at that end, so the supply of a reactant isn't in them. A barrier under 0.15 eV has none, nor has a path with no top between its ends, or an end that is held or that lies over a dip. The isotope ratio is from the harmonic partition functions of the modes above. An error of 0.1 eV is a factor of 18 at 125 °C, and of 6 at 400 °C.", "forward at 125 °C": {"log10_per_second": {"HSE06": 0.5, "HISS": -3.1, "r²SCAN": 2.6}, "spread_in_decades": 5.7, "rate_over_that_with_D_for_every_moving_H": 3.1}, "forward at 400 °C": {"log10_per_second": {"HSE06": 5.8, "HISS": 3.7, "r²SCAN": 7.1}, "spread_in_decades": 3.4, "rate_over_that_with_D_for_every_moving_H": 2.0}, "reverse at 125 °C": {"log10_per_second": {"HSE06": 8.4, "HISS": 6.0, "r²SCAN": 10.8}, "spread_in_decades": 4.8, "rate_over_that_with_D_for_every_moving_H": 4.1}, "reverse at 400 °C": {"log10_per_second": {"HSE06": 10.5, "HISS": 9.1, "r²SCAN": 11.9}, "spread_in_decades": 2.8, "rate_over_that_with_D_for_every_moving_H": 2.7}}, "electrons_in_HSE06": {"gap of Si₀.₂₅Ge₀.₇₅, eV": 0.83, "start": {"iao_charges": {"H213": -0.05, "H214": -0.13, "Ge102": -0.04, "Si90": 0.16, "Si97": 0.79}, "localised orbitals over the valence edge of Si₀.₂₅Ge₀.₇₅": [{"eV": 0.84, "spin": "both", "filling": 0.0, "largest_shares": {"Si90": 0.14, "Si97": 0.13, "H214": 0.08, "Ge76": 0.03}}]}, "top": {"iao_charges": {"H213": -0.05, "H214": 0.05, "Ge102": 0.02, "Si90": -0.08, "Si97": 0.65}, "localised orbitals over the valence edge of Si₀.₂₅Ge₀.₇₅": [{"eV": 0.16, "spin": "both", "filling": 0.0, "largest_shares": {"Ge102": 0.12, "H214": 0.11, "Ge82": 0.09, "Si97": 0.08}}]}, "end": {"iao_charges": {"H213": 0.05, "H214": 0.08, "Ge102": 0.14, "Si90": -0.08, "Si97": 0.58}, "localised orbitals over the valence edge of Si₀.₂₅Ge₀.₇₅": [{"eV": 0.56, "spin": "both", "filling": 0.0, "largest_shares": {"Ge102": 0.34, "H213": 0.07, "H214": 0.06}}]}}, "ends_in_HSE06": {"start": [{"atom": "H213", "bonds_angstrom": {"Ge102": 1.537}}, {"atom": "H214", "bonds_angstrom": {"Si90": 1.632, "Si97": 1.701}, "bond_angles_degrees": [144.9]}, {"atom": "Ge102", "bonds_angstrom": {"H213": 1.537, "Si105": 2.396, "Si94": 2.413, "Ge91": 2.49}, "bond_angles_degrees": [105.3, 105.4, 105.8, 107.7, 115.9, 116.1]}, {"atom": "Si90", "bonds_angstrom": {"H214": 1.632, "Si98": 2.371, "Ge82": 2.399, "Ge81": 2.412}, "bond_angles_degrees": [100.7, 102.9, 105.7, 113.6, 114.1, 117.2]}, {"atom": "Si97", "bonds_angstrom": {"O195": 1.635, "H214": 1.701, "Ge89": 2.386, "Ge100": 2.408}, "bond_angles_degrees": [98.7, 100.6, 101.7, 114.9, 118.1, 122.0]}], "end": [{"atom": "H213", "bonds_angstrom": {"H214": 0.767}}, {"atom": "H214", "bonds_angstrom": {"H213": 0.767}}, {"atom": "Ge102", "bonds_angstrom": {"Si94": 2.419, "Si105": 2.421, "Ge91": 2.479}, "bond_angles_degrees": [111.6, 115.0, 124.4]}, {"atom": "Si90", "bonds_angstrom": {"Si98": 2.389, "Ge82": 2.419, "Si97": 2.43, "Ge81": 2.439}, "bond_angles_degrees": [92.5, 106.8, 108.0, 109.1, 116.3, 122.3]}, {"atom": "Si97", "bonds_angstrom": {"O195": 1.668, "Ge89": 2.401, "Ge100": 2.426, "Si90": 2.43}, "bond_angles_degrees": [95.8, 108.5, 108.9, 110.4, 112.2, 120.2]}]}, "near_atoms_in_HSE06_angstrom": {"start": {"H214": [1.09, -0.76, -0.21], "H213": [-1.42, 0.24, 0.92], "Si90": [1.93, 0.21, -1.21], "Si97": [0.81, -2.38, 0.24], "Ge102": [-2.44, 1.3, 0.46], "O195": [0.71, -2.22, 1.87], "Ge81": [0.28, 1.53, -2.38], "O155": [1.11, 0.12, 2.72], "Ge89": [-1.11, -2.81, -1.11], "Ge91": [-1.13, 2.93, -0.9], "Si98": [3.19, 1.46, 0.36], "O189": [2.15, 2.18, 1.44], "Si117": [1.79, -1.33, 2.71], "Si133": [1.25, 1.71, 2.7], "O158": [-0.23, 2.31, 2.61], "O183": [3.17, -1.31, 1.87], "Si94": [-3.93, 0.13, -1.03], "Ge82": [3.23, -1.33, -2.51], "O212": [-3.95, -1.99, 1.28], "Ge100": [2.71, -3.84, 0.01], "O178": [-2.38, -2.29, 3.44], "Si105": [-3.47, 2.58, 2.2], "Ge83": [0.27, -4.17, -2.61], "O209": [-2.41, 3.67, 2.78], "H107": [2.91, -4.18, 1.48], "O143": [-4.58, 3.37, 1.33], "Si92": [1.52, -5.55, -1.11]}, "top, those over 0.1 Å from the start": {"H214": [0.0, 0.0, 0.0], "H213": [-0.93, 0.33, 0.39], "Si90": [1.63, 0.05, -0.93], "Si97": [0.89, -2.13, 0.11], "Ge102": [-2.37, 1.34, 0.34], "O195": [0.71, -2.12, 1.76], "Ge91": [-1.12, 3.0, -0.97], "O189": [2.21, 2.21, 1.51], "Ge82": [3.13, -1.32, -2.44], "O143": [-4.49, 3.28, 1.24]}, "end, those over 0.1 Å from the start": {"H214": [-1.26, 0.29, 1.44], "H213": [-1.48, -0.18, 0.88], "Si90": [1.77, -0.04, -0.99], "Si97": [0.94, -2.05, 0.09], "Ge102": [-2.66, 1.54, 0.28], "O195": [0.74, -2.09, 1.74], "Ge81": [0.34, 1.41, -2.34], "Ge91": [-1.04, 2.96, -0.95], "O183": [3.23, -1.27, 1.95], "Si94": [-3.97, 0.05, -1.1], "Si105": [-3.5, 2.66, 2.26]}}, "other_routes_in_r²SCAN": ["Its top lies 0.04 eV over the given one's."], "run_times": ["r²SCAN relaxation in our DFT code (212 atoms): 55 s on 16 vCPUs (AMD EPYC).", "r²SCAN single point with a search for lower states in our DFT code, 5 runs (211 to 213 atoms): 140 to 328 s each on 16 vCPUs (AMD EPYC, Intel Xeon).", "sketches of the reaction's routes from a model of springs: 5 s on 2 vCPUs (AMD EPYC).", "searches for saddles and their ends with a learned potential, and not DFT (213 atoms): 31 s on one shared H100.", "r²SCAN single point in our DFT code, 4 runs (213 atoms): 45 to 68 s each on 16 vCPUs (AMD EPYC, Intel Xeon 6975P-C).", "r²SCAN relaxation of a reaction's end in our DFT code, 9 runs (211 to 213 atoms): 135 to 301 s each on 16 vCPUs (AMD EPYC, AMD EPYC 9755, Intel Xeon, Intel Xeon 6975P-C).", "r²SCAN elastic band in our DFT code, 2 runs (213 atoms): 1,138 to 1,923 s each on 16 vCPUs (Intel Xeon).", "HSE06 relaxation in our DFT code (212 atoms): 328 s on 16 vCPUs (AMD EPYC).", "HSE06 single point with a search for lower states in our DFT code, 2 runs (211 to 212 atoms): 38 to 41 s each on one H200.", "HSE06 relaxation of a reaction's end in our DFT code, 2 runs (213 atoms): 420 to 644 s each on 16 vCPUs (Intel Xeon, Intel Xeon 6975P-C).", "HSE06 elastic band in our DFT code (213 atoms): 3,382 s on 32 vCPUs (Intel Xeon).", "HSE06 single point with a search for lower states in our DFT code, 3 runs (213 atoms): 748 to 1,774 s each on 32 vCPUs (AMD EPYC, AMD EPYC 9755, Intel Xeon).", "HSE06 relaxation of a reaction's end in our DFT code (211 atoms): 23 s on one H100.", "HISS single point with a search for lower states in our DFT code, 3 runs (213 atoms): 1,343 to 1,634 s each on 32 vCPUs (AMD EPYC 9755).", "HISS single point with a search for lower states in our DFT code (212 atoms): 64 s on one H100.", "HISS single point with a search for lower states in our DFT code (211 atoms): 73 s on one H200.", "r²SCAN displacements of hydrogen in our DFT code, 3 runs (213 atoms): 538 to 999 s each on 16 vCPUs (AMD EPYC 9755, Intel Xeon 6975P-C)."]}